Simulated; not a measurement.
{"property": "formation energy and charge levels of a defect in a 2D semiconductor or insulator", "host": "monolayer PtSe₂ (1T)", "formula": "PtSe2", "defect": "Bi on a site of Se", "symbol": "Bi_Se", "series": ["Atoms on a site of Se, in monolayer PtSe₂, with what is put in changing", "Monolayers with Bi on the site of an anion, with the host changing"], "method": "Plane-wave PAW DFT in our DFT code, on a free-standing monolayer that repeats only in its plane, with no symmetry and no vibrations. r²SCAN+rVV10 made 64 rough relaxations in a cell of 36 sites at one k-point, from different sites, remade bonds, random moves and net spins, and from the lowest neutral shapes among 120 relaxations in the learned potential PET-MAD and in another. r²SCAN+rVV10 relaxed the lowest few at each charge in the main cell of 75 sites at Γ, and HSE06, which has no dispersion here, relaxed the lowest few of those, and each charge's shape at the next. r²SCAN+rVV10 also tried HSE06's lowest. rev-vdW-DF2 relaxed only r²SCAN+rVV10's lowest, or failing that HSE06's. Each of these three functionals has its own lattice, which is held. Forces were brought under 0.025 eV/Å. The charges from −2 to +2 were tried. The screened hybrid is a single point on HSE06's structure. It is r²SCAN with a share of exact exchange that follows the sheet's calculated screening, from 6% at short range to 100% at long range. Spin–orbit coupling is only in the values that name it, which are single points with any moment along the normal. Each listed charge's lowest state in the main cell was tested by our DFT code's search for lower electronic states. A charged cell is corrected to a lone defect by our own form of the dielectric-slab correction (after Komsa and others, Phys. Rev. X 4, 031044), with r²SCAN+rVV10's static polarisabilities and the far atoms' potentials.", "lab_check_and_known_error": "This kind missed its lab check for levels, sites and ionisation energies, and passed it for the type of doping. The levels were measured by tunnelling in Mo and W dichalcogenides on substrates, while these sheets are free, and are themselves uncertain by 0.1 to 0.35 eV. With spin–orbit shifts added, HSE06's one-electron levels missed 21 measured depths by 0.30 eV on average (14% of the gap, against a mark of 10%), mostly by being shallower, and ordered 87% of clearly different pairs rightly. Its charge transition levels missed 12 by 0.29 eV (15%), the screened hybrid's by 0.27 (14%), and both ordered only 55% rightly. HSE06 had the measured type of doping in 24 of 26 cases, and the site, shape or spin in 10 of 14, some of them measured on thicker crystals, and two hosts' ionisation energies missed by 3% on average. Before doubtful measurements were set aside those were 25 of 29, 10 of 15 and, for three hosts, 6%. No formation energy was checked against a measurement. In r²SCAN+rVV10, and mostly in Mo and W dichalcogenides, a cell about twice as large moved formation energies and levels by 0.02 eV on average (under 1% of the mean energy or gap), though a shallow carrier's can move by 0.2. In that functional VASP repeated 49 formation energies to 0.02 eV on average (0.7% of their mean size), and 99 levels to under 0.01 eV (0.3% of the gap). In 59 cases from across this kind, a search with three times the starts found an HSE06 state that was over 0.1 eV lower (4% of a typical gap) at 10 of 195 charges, by up to 0.85 eV, though at none in a Mo or W dichalcogenide.", "definitions": "A defect counts as named while its guests stay near their sites and no other atom leaves its own by most of a bond. Other defects of the same atoms, such as swaps, weren't searched in full. Charge transition levels are thermodynamic, between the lowest shapes and spins found at each charge, and include the weakly screened energy of charging a sheet in vacuum. Of the band gaps, only the screened hybrid's and G₀W₀'s have that energy too, so a level just beyond another method's edge (a negative depth) can be inside a free sheet's gap. The screened hybrid's depths can be a few tenths of an eV too large, as its gap is mostly wider than G₀W₀'s and lacks spin–orbit coupling. A substrate or a dielectric would narrow the gap, and make donors and acceptors shallower. A carrier spreads over the cell if its mean weight on the outer half of the atoms is over 60% of that on all. A charge that is only such a carrier isn't counted, and a method that doesn't hold a charge has no value for its levels. A defect that is positive at mid-gap acts as a donor, and one that is negative as an acceptor, while a neutral one may still be a deep trap. There two charges are given where a level lies within 0.1 eV, and a neutral defect's spread carrier counts as given up. The screening length is 2π times the in-plane polarisability. One-electron levels are Kohn–Sham eigenvalues above that method's valence band, aligned by the far atoms with no charge correction. They're among the ten bands on either side of the last filled one, less those that spread over the cell. Without spin or spin–orbit coupling each holds two electrons. HSE06's solid reservoirs have r²SCAN+rVV10's cells, which are scaled to its own minimum unless they hold layers, chains or molecules. In a limit that is rich in one of the host's elements, the monolayer sets the other's, and no further compound is considered. A method in which the monolayer is unstable against its elements has no such limits. Heights count from the bent sheet, and nearest atoms are in Å from the defect's middle, with z along the normal. Moments are Hirshfeld's. A small v is a vacancy.", "notes": ["HSE06 suits metals poorly, so its formation energies that rest on metallic Pt are less sure, though the levels don't rest on that. In HSE06, r²SCAN+rVV10 and rev-vdW-DF2 that metal has a cohesion of about 4.9, 6.1 and 5.9 eV an atom.", "Bi_Se(+1) ended with other moments in r²SCAN+rVV10 with spin–orbit coupling than it started with.", "In r²SCAN+rVV10 the level to the charge +2 lies well inside the valence band, and isn't listed.", "At the charge -2, r²SCAN+rVV10 didn't hold a further electron at the defect."], "host_values": {"lattice_constants_Å": {"HSE06": [3.692], "r²SCAN+rVV10": [3.684], "rev-vdW-DF2": [3.719]}, "bonds_in_HSE06_Å": {"Pt–Se": [2.5]}, "band_gap_eV": {"HSE06": 1.98, "screened hybrid": 2.47, "r²SCAN+rVV10": 1.57, "rev-vdW-DF2": 1.3, "r²SCAN+rVV10 with spin–orbit coupling": 1.4, "G₀W₀ from r²SCAN, on HSE06's structure": 2.35}, "valence_band_from_the_vacuum_eV": {"HSE06": -6.13, "screened hybrid": -6.44, "r²SCAN+rVV10": -5.95, "rev-vdW-DF2": -5.86, "r²SCAN+rVV10 with spin–orbit coupling": -5.75}, "static_screening_length_in_r²SCAN+rVV10_Å": 45.9, "formation_energy_eV_per_formula_unit": {"HSE06": -1.55, "r²SCAN+rVV10": -1.06, "rev-vdW-DF2": -0.88}}, "formation_energy_when_neutral_eV": {"from solid Bi (R-3m) and solid Se (P3_121)": {"HSE06": 1.28, "r²SCAN+rVV10": 1.2, "rev-vdW-DF2": 1.06}, "on the two limits": "They are lower bounds, since a guest's own compounds with the host's elements may form first, which can raise them by several eV.", "Pt-rich, with Bi from solid Bi (R-3m)": {"HSE06": 0.51, "r²SCAN+rVV10": 0.67, "rev-vdW-DF2": 0.63}, "Se-rich, with Bi from solid Bi (R-3m)": {"HSE06": 1.28, "r²SCAN+rVV10": 1.2, "rev-vdW-DF2": 1.06}}, "charge_with_the_Fermi_level_at_mid_gap": {"HSE06": "0 or -1", "screened hybrid": "0 or -1", "r²SCAN+rVV10": "0 or -1", "rev-vdW-DF2": "0"}, "charges_stable_within_the_gap": {"HSE06": [1, 0, -1], "screened hybrid": [1, 0, -1]}, "charge_transition_levels": [{"transition": "(+1/0)", "from_the_vacuum_eV": {"HSE06": -5.95, "screened hybrid": -5.93, "r²SCAN+rVV10": -5.87, "rev-vdW-DF2": -5.86, "r²SCAN+rVV10 with spin–orbit coupling": -5.76}, "above_the_valence_band_eV": {"HSE06": 0.18, "screened hybrid": 0.51, "r²SCAN+rVV10": 0.08, "rev-vdW-DF2": 0.0, "r²SCAN+rVV10 with spin–orbit coupling": -0.01}, "below_the_conduction_band_eV": {"HSE06": 1.8, "screened hybrid": 1.96, "r²SCAN+rVV10": 1.5, "rev-vdW-DF2": 1.3, "r²SCAN+rVV10 with spin–orbit coupling": 1.4}}, {"transition": "(0/-1)", "from_the_vacuum_eV": {"HSE06": -5.22, "screened hybrid": -5.19, "r²SCAN+rVV10": -5.1, "rev-vdW-DF2": -5.08, "r²SCAN+rVV10 with spin–orbit coupling": -4.94}, "above_the_valence_band_eV": {"HSE06": 0.91, "screened hybrid": 1.25, "r²SCAN+rVV10": 0.85, "rev-vdW-DF2": 0.78, "r²SCAN+rVV10 with spin–orbit coupling": 0.81}, "below_the_conduction_band_eV": {"HSE06": 1.07, "screened hybrid": 1.22, "r²SCAN+rVV10": 0.72, "rev-vdW-DF2": 0.52, "r²SCAN+rVV10 with spin–orbit coupling": 0.58}}], "agreement_of_the_methods": "HSE06, r²SCAN+rVV10 and rev-vdW-DF2 agree on the sign of the formation energy from the elements, and span 0.22 eV, or 17% of the largest. HSE06, screened hybrid, r²SCAN+rVV10 and rev-vdW-DF2 agree on its charge at mid-gap, though a level lies close to there. From the vacuum, the 4 functionals' (+1/0) levels span 0.09 eV, or 5% of HSE06's gap. From the vacuum, the 4 functionals' (0/-1) levels span 0.14 eV, or 7% of HSE06's gap.", "states": [{"charge": 1, "method": "HSE06", "net_spin_μB": 2, "structure": "One Bi lies 0.44 Å outwards from a site of Se, with 3 Pt at 2.75 Å.", "largest_moments_μB": ["Bi 0.28", "Se 0.24", "Se 0.24", "Se 0.23", "Pt 0.08", "Pt 0.08", "Pt 0.08"], "Bader_charges_e": ["Bi +0.82"], "one_electron_levels_in_the_gap_eV": {"HSE06": ["0.10 (×2): up, filled, 77% on Se, 16% on Pt, 7% on Bi", "0.69 (×2): down, empty, 63% on Se, 22% on Pt, 15% on Bi"], "r²SCAN+rVV10 with spin–orbit coupling": ["0.06 (×2): filled", "0.31 (×2): empty"]}, "charge_correction_eV": 0.75, "nearest_atoms": ["Bi 0.00 0.00 1.74", "Pt 0.00 -2.14 0.00", "Pt -1.85 1.07 0.00", "Pt 1.85 1.07 0.00", "Se 0.00 2.11 -1.30", "Se 1.83 -1.06 -1.30", "Se -1.83 -1.06 -1.30", "Se -1.84 3.19 1.31", "Se 1.84 -3.19 1.31", "Se 1.84 3.19 1.31", "Se -1.84 -3.19 1.31", "Se 3.68 0.00 1.31", "Se -3.68 0.00 1.31"], "next_states_found": [{"higher_by_eV": {"HSE06": 0.07}, "net_spin_μB": 0, "structure": "One Bi lies 0.43 Å outwards from a site of Se, with 3 Pt at 2.75 (×2) and 2.76 Å. Its moments are opposed (a broken-symmetry state), so this isn't a true gap between multiplets."}]}, {"charge": 0, "method": "HSE06", "net_spin_μB": 1, "structure": "One Bi lies 0.37 Å outwards and 0.06 Å sideways from a site of Se, with 3 Pt at 2.69 and 2.75 (×2) Å.", "largest_moments_μB": ["Se 0.19", "Se 0.18", "Bi 0.12", "Pt 0.06", "Pt 0.06"], "Bader_charges_e": ["Bi +0.76"], "one_electron_levels_in_the_gap_eV": {"HSE06": ["0.23: up, filled, 72% on Se, 20% on Pt, 9% on Bi", "0.30: up, filled, 70% on Se, 18% on Pt, 12% on Bi", "0.10: down, filled, 67% on Se, 19% on Bi, 14% on Pt", "0.36: down, filled, 69% on Se, 19% on Pt, 12% on Bi", "0.76: down, empty, 62% on Se, 24% on Pt, 14% on Bi"], "r²SCAN+rVV10 with spin–orbit coupling": ["0.16: filled", "0.20: filled", "0.31: filled", "0.49: empty"]}, "nearest_atoms": ["Bi 0.00 0.00 1.69", "Pt -1.84 1.17 0.01", "Pt 1.85 1.17 0.01", "Pt 0.01 -2.14 0.06", "Se -1.79 -0.99 -1.22", "Se 1.80 -0.99 -1.22", "Se 0.00 2.20 -1.29", "Se 3.67 0.07 1.33", "Se -3.66 0.07 1.33", "Se -1.85 -3.19 1.33", "Se 1.86 -3.20 1.33", "Se 1.85 3.29 1.29", "Se -1.84 3.30 1.29"]}, {"charge": -1, "method": "HSE06", "net_spin_μB": 0, "structure": "One Bi lies 0.31 Å outwards from a site of Se, with 3 Pt at 2.71 Å.", "Bader_charges_e": ["Bi +0.72"], "one_electron_levels_in_the_gap_eV": {"HSE06": ["0.20: filled, 65% on Se, 19% on Bi, 16% on Pt", "0.42 (×2): filled, 69% on Se, 20% on Pt, 11% on Bi"], "r²SCAN+rVV10 with spin–orbit coupling": ["0.33 (×2): filled", "0.49 (×2): filled"]}, "charge_correction_eV": 0.72, "nearest_atoms": ["Bi 0.00 0.00 1.64", "Pt 0.00 -2.19 0.05", "Pt -1.90 1.09 0.05", "Pt 1.90 1.09 0.05", "Se 1.81 -1.05 -1.20", "Se 0.00 2.09 -1.20", "Se -1.81 -1.05 -1.20", "Se -1.88 3.23 1.32", "Se 1.88 3.23 1.32", "Se 1.86 -3.24 1.32", "Se 3.74 0.01 1.32", "Se -1.86 -3.24 1.32", "Se -3.74 0.01 1.32"]}], "lowest_neutral_shapes_of_the_search": [{"method": "r²SCAN+rVV10, roughly, in the small cell", "above_the_lowest_eV": 0.0, "net_spin_μB": 1, "structure": "One Bi lies 0.35 Å outwards from a site of Se, with 3 Pt at 2.71 (×2) and 2.77 Å."}, {"method": "r²SCAN+rVV10, roughly, in the small cell", "above_the_lowest_eV": 1.47, "net_spin_μB": 1, "structure": "One Pt lies 1.33 Å along the normal and 0.33 Å sideways from a site of Pt, with 3 Se at 2.38 (×2) and 2.47 Å and 1 Bi at 2.67 Å. From it, that site's other neighbours are 2 Se at 3.73 and 3.77 Å. One Bi lies 0.09 Å inwards and 1.08 Å sideways from a site of Se, with 3 Pt at 2.67 and 3.04 (×2) Å and 2 Se at 2.94 and 2.96 Å. Those two sites are 2.51 Å apart."}], "run_times": ["r²SCAN+rVV10 single point in our DFT code (36 atoms): 16 s on 4 vCPUs (AMD EPYC).", "r²SCAN+rVV10 rough relaxations of the search, up to eight in turn, in our DFT code, 15 runs (36 atoms): 69 to 2,012 s each on 4 vCPUs (AMD EPYC, Intel Xeon).", "relaxations with a learned potential, and not DFT (36 atoms): 4 s on one shared H100.", "relaxations with the learned potential PET-MAD, and not DFT (36 atoms): 62 s on 16 vCPUs (AMD EPYC).", "r²SCAN+rVV10 single point in our DFT code, 5 runs (75 atoms): 33 to 304 s each on 16 vCPUs (AMD EPYC, Intel Xeon).", "r²SCAN+rVV10 relaxation in our DFT code, 6 runs (75 atoms): 78 to 744 s each on 16 vCPUs (AMD EPYC, AMD EPYC 9755, Intel Xeon, Intel Xeon 6975P-C).", "HSE06 single point in our DFT code (75 atoms): 15 s on one H200.", "HSE06 relaxation in our DFT code, 4 runs (75 atoms): 123 to 387 s each on 16 vCPUs (AMD EPYC, Intel Xeon, Intel Xeon 6975P-C).", "HSE06 relaxation in our DFT code, 3 runs (75 atoms): 17 to 31 s each on one H100.", "HSE06 search for a lower electronic state in our DFT code, 3 runs (75 atoms): 28 to 43 s each on one H100.", "r²SCAN+rVV10 search for a lower electronic state in our DFT code, 4 runs (75 atoms): 203 to 1,374 s each on 16 vCPUs (AMD EPYC, Intel Xeon).", "screened hybrid single point in our DFT code (75 atoms): 23 s on one H200.", "screened hybrid single point with a search for a lower electronic state in our DFT code, 3 runs (75 atoms): 47 to 89 s each on one H100.", "rev-vdW-DF2 single point in our DFT code (75 atoms): 21 s on 16 vCPUs (AMD EPYC).", "rev-vdW-DF2 relaxation with a search for a lower electronic state in our DFT code, 3 runs (75 atoms): 94 to 153 s each on 16 vCPUs (AMD EPYC, Intel Xeon).", "r²SCAN+rVV10 spin–orbit single point in our DFT code (75 atoms): 12 s on one H100.", "r²SCAN+rVV10 spin–orbit single point with a search for a lower electronic state in our DFT code, 3 runs (75 atoms): 20 to 53 s each on one H100."]}